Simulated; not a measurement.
{"formula": "GeN2", "space_group": "Pa-3", "property": "vacancy", "of": {"defect": "Ge vacancy", "charge": 0}, "method": {"name": "r²SCAN supercell, relaxed in a fixed cell", "program": "dft", "known_error": "In 25 pure metals the vacancy's energy was 0.3 eV from the measured one on average and up to 1.1 eV off, and five vacancies other than O's in compounds with a gap were 0.2 to 1.1 eV too low; no alloy or metallic compound was checked, and of magnetic compounds only two oxides, whose O vacancies were 0.3 and 0.9 eV too high."}, "notes": ["It is in a supercell of 108 atoms that repeats every 10.5 Å.", "In the compound the chemical potential of Ge is at most its element's, and wherever it is lower, the vacancy costs less by as much.", "Only the neutral defect was calculated, though in a crystal with a gap a charged one may cost less.", "The remaining notes are on the crystal's structure and ground state.", "The gap in r²SCAN is typically 20 to 30% too narrow, by our tests."], "caution": "Some of these results are doubtful; see the notes after them.", "values": {"formation_energy_with_its_atom_put_in_its_element_eV": 6.37, "the_same_with_no_atom_moved_eV": 7.2, "element_as": "Ge (space group Fd-3m)", "change_of_net_moment_muB": 0.0}, "structure": {"cell": {"a": 4.678}, "sites": [["Ge", "4a", 0, 0, 0], ["N", "8c", 0.4103, 0.4103, 0.4103]], "relaxed_in": "r²SCAN", "starting_structure": "a calculated one from the Open Quantum Materials Database"}, "ground_state": {"method": "r²SCAN", "program": "dft", "energy_above_hull_meV_per_atom": 325, "magnetic_order": "none"}, "notes_on_the_results": {"notes": ["Relaxing moves the nearest atoms: 6 N by 0.09 Å outwards on average.", "Some of its spins oppose each other, with up to 0.2 μB on one atom. The crystal's gap in r²SCAN is 2.97 eV, and the vacancy leaves 4.0 empty states in it, about 0.3 eV above the valence band.", "Many real oxides, nitrides and halides trap a hole on one or two anions beside a cation's vacancy, and a functional without exact exchange tends to spread it. So such a vacancy's empty levels may lie much deeper in the gap, and nothing here shows that it is a shallow acceptor.", "A learned potential (PET-OMat) gave DFT its first guess, and found no other low minimum by pushing the atoms around this vacancy. Four further starting structures for DFT had a new bond or two between the vacancy's anions. Those gave no clearly lower form. A single point with spin on the lowest form without it kept its moment, but lay higher, so that form was also relaxed with spin. That gave the lowest form. Such a search can miss a still lower form. Also relaxed: the same site from its first guess, 0.14 eV higher (its largest move is N's 0.08 Å); the same site from a starting structure with bonded anions, 2.37 eV higher (its largest move is N's 1.63 Å and its shortest new contact is N–N at 1.49 Å); the same site from a starting structure with bonded anions, 2.61 eV higher (its largest move is N's 0.78 Å and its shortest new contact is N–N at 1.29 Å); the same site from a starting structure with bonded anions, 5.12 eV higher; the same site from a starting structure with bonded anions, 5.22 eV higher. Part of that comparison is only on the relaxation's coarser k-points."]}, "run_times": {"this_property": ["The learned potential PET-OMat, relaxations of a supercell with a vacancy (107 atoms, 1 defect position): 55 s on 16 vCPUs (AMD EPYC).", "r²SCAN relaxation in a fixed cell, 10 runs (9 k-points): from 34 s (107 atoms, 5 steps) to 5.1 min (107 atoms, spin-polarised, 10 steps) on 16 vCPUs, summing to 19 min.", "r²SCAN single point, 15 runs (107 atoms): from 20 s (9 k-points) to 2.3 min (9 k-points, spin-polarised) on 16 vCPUs, summing to 18 min.", "r²SCAN single point, 9 runs: from 5 s (12 atoms, 81 k-points) to 12 min (107 atoms, 9 k-points, spin-polarised) on 4 vCPUs, summing to 51 min.", "Together these used 14 vCPU-hours.", "Its runs, timed or not, include those on the perfect crystal, but not any shared ones behind its element's energy."]}}